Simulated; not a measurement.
{"formula": "V4MnAl", "space_group": "C2/m", "property": "relaxed structure and formation energy", "method": {"name": "r²SCAN", "program": "dft", "known_error": "On magnetic metals in our tests, it missed measured formation enthalpies by 0.08 eV per atom and volumes by 2% on average. Its competing phases and elements may have used any of our builds. Put on one zero, their energies agreed within 0.13 meV per atom in nine of ten, but about one magnetic run in fifty ended in another state."}, "notes": ["A learned potential took the relaxation's first steps, and DFT finished it. No distortion of lower symmetry was looked for, except any that an order of spins or orbitals brings, so the crystal may be unstable against one.", "The hull is built from a list of measured and predicted phases of these elements, in the same method. Most of those were relaxed by a learned potential and then loosely by DFT, which in a few left the potential's cell as it was.", "In our tests the cohesive energies of 22 transition metals missed by 0.4 eV per atom on average, and a compound carries its elements' errors in proportion.", "The states at the Fermi level are averaged over about 0.1 eV.", "A label such as V1 counts that element's sites, in the structure's order.", "The formation energy is relative to bcc V, antiferromagnetic δ-Mn (lower in r²SCAN than its usual form) and fcc Al.", "Our list of phases has no other structure of this formula, so none was compared.", "r²SCAN can give a metal moments that are too large, or that the real one lacks, and can choose the wrong order."], "structure": {"cell": {"a": 8.988, "b": 4.211, "c": 5.214, "beta": 124.98}, "sites": [["V", "4i", 0.3212, 0, 0.1526], ["V", "4i", 0.3396, 0, 0.658], ["Mn", "2a", 0, 0, 0], ["Al", "2c", 0, 0, 0.5]], "relaxed_in": "r²SCAN", "before_relaxation": {"source": "a calculated one from the Alexandria database", "space_group": "C2/m", "cell": {"a": 8.866, "b": 4.233, "c": 5.114, "beta": 124.87}, "sites": [["V", "4i", 0.3139, 0, 0.1468], ["V", "4i", 0.3452, 0, 0.6716], ["Mn", "2a", 0, 0, 0], ["Al", "2c", 0, 0, 0.5]]}}, "values": {"formation_energy_eV_per_atom": -0.141, "energy_above_hull_meV_per_atom": 119, "cohesive_energy_eV_per_atom": 4.39, "band_gap_eV": 0.0, "states_at_fermi_level_per_eV_per_atom": 0.77, "unenhanced_sommerfeld_coefficient_mJ_per_K2_per_mol_of_atoms": 1.83, "density_g_per_cm3": 5.87, "volume_Å3_per_atom": 13.47, "magnetic_order": "antiferromagnetic", "kind_of_order_is_decided_in_this_method": true, "net_moment_μB_per_formula_unit": 0.0, "dimensions_of_bonding": 3, "is_polar": false, "nearest_neighbours_Å": {"V–V": 2.5, "V–Mn": 2.52, "Mn–Al": 2.61}, "neighbours": {"V1": "8 V (5 at 2.50 to 2.68 and 3 at 3.02 to 3.18 Å), 3 Mn (1 at 2.52 and 2 at 3.02 Å) and 3 Al (2 at 2.64 and 1 at 2.94 Å)", "V2": "8 V (5 at 2.54 to 2.68 and 3 at 3.02 to 3.04 Å), 3 Mn (2 at 2.60 and 1 at 3.01 Å) and 3 Al (1 at 2.67 and 2 at 2.92 Å)", "Mn": "12 V (6 at 2.52 to 2.60 and 6 at 3.01 to 3.02 Å) and 2 Al at 2.61 Å", "Al": "2 Mn at 2.61 Å and 12 V at 2.64 to 2.94 Å"}, "lowest_mixture_of_other_formulas": [{"formula": "V3Al", "space_group": "Fm-3m", "share_of_atoms": 0.667, "formation_energy_eV_per_atom": -0.278, "structure_is_from": "our own calculations"}, {"formula": "VMn", "space_group": "Pm-3m", "share_of_atoms": 0.333, "formation_energy_eV_per_atom": -0.224, "structure_is_from": "the Materials Project"}], "energy_above_that_mixture_meV_per_atom": 119}, "run_times": {"relaxation_and_ground_state": ["The learned potential PET-OMat, first guess at the structure, which DFT may not use (6 atoms): 8 s on 4 vCPUs (AMD EPYC).", "r²SCAN single point, 2 runs (6 atoms, spin-polarised): 61 s (135 k-points) and 6.3 min (384 k-points, light settings) on 4 vCPUs (Intel Xeon).", "r²SCAN relaxation, 7 runs (spin-polarised): from 11 s (12 atoms, 224 k-points, 3 steps) to 47 s (12 atoms, 240 k-points, 7 steps) on 16 vCPUs, summing to 2.8 min.", "r²SCAN single point, 16 runs (6 atoms, light settings): from 13 s (420 k-points, spin-polarised) to 48 s (384 k-points, spin-polarised) on 4 vCPUs (Intel Xeon), summing to 6.8 min.", "r²SCAN single point, 23 runs (spin-polarised): from 6 s (12 atoms, 200 k-points, light settings) to 55 s (12 atoms, 576 k-points) on 16 vCPUs, summing to 6.2 min.", "r²SCAN single point with band energies (12 atoms, 576 k-points, bands at 432 k-points, spin-polarised): 26 s on 16 vCPUs (AMD EPYC).", "Together these used 3.5 vCPU-hours."]}}